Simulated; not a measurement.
{"formula": "SiC", "space_group": "P3m1", "property": "Raman spectrum", "method": {"name": "harmonic modes at Γ, from force constants, Born charges and Raman tensors by perturbation theory in r²SCAN, with Placzek's formula for a powder's areas at 532 nm and 300 K, off resonance", "program": "The DFT code, with our own scripts for the modes, their symmetries and their areas", "known_error": "In our tests on 40 insulators, half of 110 measured Raman lines were met within 1.4%, and nine in ten within 7%; the line of largest area was the one that is measured strongest in 8 of 10 crystals (whose spectra we took from memory), and no efficiency was set against a measured one."}, "notes": ["Strongest means of largest area. Widths aren't calculated, and a narrow line may stand taller.", "Only a few kinds of bond are examined in naming a mode's motion, so it may also stretch others.", "Stability away from Γ wasn't calculated.", "The remaining notes are on the crystal's structure and ground state.", "The gap in r²SCAN is typically 20 to 30% too narrow, by our tests."], "values": {"lines_allowed_by_symmetry": 70, "strongest_line_cm-1": 787, "strongest_line_percent_of_area": 34, "strongest_line_efficiency_1e-9_per_cm_per_sr": 53, "total_efficiency_1e-9_per_cm_per_sr": 160, "lines": [{"frequency_cm-1": 53, "symmetry": "E", "area_percent_of_strongest": "<1", "kinetic_energy_and_motion": "Si 70%, C 30%"}, {"frequency_cm-1": 53, "symmetry": "E", "area_percent_of_strongest": "<1", "kinetic_energy_and_motion": "Si 70%, C 30%"}, {"frequency_cm-1": 98, "symmetry": "A1", "area_percent_of_strongest": "<1", "kinetic_energy_and_motion": "Si 70%, C 30%"}, {"frequency_cm-1": 98, "symmetry": "A1", "area_percent_of_strongest": "<1", "kinetic_energy_and_motion": "Si 70%, C 30%"}, {"frequency_cm-1": 104, "symmetry": "E", "area_percent_of_strongest": "<1", "kinetic_energy_and_motion": "Si 71%, C 29%"}, {"frequency_cm-1": 104, "symmetry": "E", "area_percent_of_strongest": "<1", "kinetic_energy_and_motion": "Si 71%, C 29%"}, {"frequency_cm-1": 148, "symmetry": "E", "area_percent_of_strongest": "<1", "kinetic_energy_and_motion": "Si 71%, C 29%"}, {"frequency_cm-1": 149, "symmetry": "E", "area_percent_of_strongest": 1, "kinetic_energy_and_motion": "Si 71%, C 29%"}, {"frequency_cm-1": 186, "symmetry": "E", "area_percent_of_strongest": "<1", "kinetic_energy_and_motion": "Si 72%, C 28%"}, {"frequency_cm-1": 188, "symmetry": "E", "area_percent_of_strongest": 6, "kinetic_energy_and_motion": "Si 72%, C 28%"}, {"frequency_cm-1": 193, "symmetry": "A1", "area_percent_of_strongest": "<1", "kinetic_energy_and_motion": "Si 71%, C 29%"}, {"frequency_cm-1": 194, "symmetry": "A1", "area_percent_of_strongest": "<1", "kinetic_energy_and_motion": "Si 71%, C 29%"}, {"frequency_cm-1": 217, "symmetry": "E", "area_percent_of_strongest": "<1", "kinetic_energy_and_motion": "Si 73%, C 27%"}, {"frequency_cm-1": 220, "symmetry": "E", "area_percent_of_strongest": 2, "kinetic_energy_and_motion": "Si 73%, C 27%"}, {"frequency_cm-1": 241, "symmetry": "E", "area_percent_of_strongest": "<1", "kinetic_energy_and_motion": "Si 74%, C 26%"}, {"frequency_cm-1": 243, "symmetry": "E", "area_percent_of_strongest": "<1", "kinetic_energy_and_motion": "Si 74%, C 26%"}, {"frequency_cm-1": 258, "symmetry": "E", "area_percent_of_strongest": "<1", "kinetic_energy_and_motion": "Si 74%, C 26%"}, {"frequency_cm-1": 259, "symmetry": "E", "area_percent_of_strongest": 1, "kinetic_energy_and_motion": "Si 74%, C 26%"}, {"frequency_cm-1": 268, "symmetry": "E", "area_percent_of_strongest": "<1", "kinetic_energy_and_motion": "Si 75%, C 25%"}, {"frequency_cm-1": 268, "symmetry": "E", "area_percent_of_strongest": 2, "kinetic_energy_and_motion": "Si 75%, C 25%"}, {"frequency_cm-1": 271, "symmetry": "E", "area_percent_of_strongest": 5, "kinetic_energy_and_motion": "Si 75%, C 25%"}, {"frequency_cm-1": 284, "symmetry": "A1", "area_percent_of_strongest": "<1", "kinetic_energy_and_motion": "Si 72%, C 28%"}, {"frequency_cm-1": 285, "symmetry": "A1", "area_percent_of_strongest": "<1", "kinetic_energy_and_motion": "Si 72%, C 28%"}, {"frequency_cm-1": 368, "symmetry": "A1", "area_percent_of_strongest": "<1", "kinetic_energy_and_motion": "Si 74%, C 26%"}, {"frequency_cm-1": 370, "symmetry": "A1", "area_percent_of_strongest": "<1", "kinetic_energy_and_motion": "Si 74%, C 26%"}, {"frequency_cm-1": 444, "symmetry": "A1", "area_percent_of_strongest": "<1", "kinetic_energy_and_motion": "Si 78%, C 22%"}, {"frequency_cm-1": 447, "symmetry": "A1", "area_percent_of_strongest": "<1", "kinetic_energy_and_motion": "Si 77%, C 23%"}, {"frequency_cm-1": 510, "symmetry": "A1", "area_percent_of_strongest": "<1", "kinetic_energy_and_motion": "Si 82%, C 18%"}, {"frequency_cm-1": 513, "symmetry": "A1", "area_percent_of_strongest": "<1", "kinetic_energy_and_motion": "Si 82%, C 18%"}, {"frequency_cm-1": 564, "symmetry": "A1", "area_percent_of_strongest": "<1", "kinetic_energy_and_motion": "Si 89%"}, {"frequency_cm-1": 565, "symmetry": "A1", "area_percent_of_strongest": "<1", "kinetic_energy_and_motion": "Si 89%"}, {"frequency_cm-1": 601, "symmetry": "A1", "area_percent_of_strongest": "<1", "kinetic_energy_and_motion": "Si 96%"}, {"frequency_cm-1": 601, "symmetry": "A1", "area_percent_of_strongest": "<1", "kinetic_energy_and_motion": "Si 96%"}, {"frequency_cm-1": 614, "symmetry": "A1", "area_percent_of_strongest": 1, "kinetic_energy_and_motion": "Si 100%"}, {"frequency_cm-1": 769, "symmetry": "E", "area_percent_of_strongest": "<1", "kinetic_energy_and_motion": "C 75%, Si 25%; stretches Si–C"}, {"frequency_cm-1": 770, "symmetry": "E", "area_percent_of_strongest": "<1", "kinetic_energy_and_motion": "C 74%, Si 26%; stretches Si–C"}, {"frequency_cm-1": 770, "symmetry": "E", "area_percent_of_strongest": 4, "kinetic_energy_and_motion": "C 74%, Si 26%; stretches Si–C"}, {"frequency_cm-1": 772, "symmetry": "E", "area_percent_of_strongest": 5, "kinetic_energy_and_motion": "C 74%, Si 26%; stretches Si–C"}, {"frequency_cm-1": 772, "symmetry": "E", "area_percent_of_strongest": "<1", "kinetic_energy_and_motion": "C 74%, Si 26%; stretches Si–C"}, {"frequency_cm-1": 774, "symmetry": "E", "area_percent_of_strongest": "<1", "kinetic_energy_and_motion": "C 73%, Si 27%; stretches Si–C"}, {"frequency_cm-1": 776, "symmetry": "E", "area_percent_of_strongest": "<1", "kinetic_energy_and_motion": "C 73%, Si 27%; stretches Si–C"}, {"frequency_cm-1": 778, "symmetry": "E", "area_percent_of_strongest": 58, "kinetic_energy_and_motion": "C 73%, Si 27%; stretches Si–C"}, {"frequency_cm-1": 783, "symmetry": "E", "area_percent_of_strongest": "<1", "kinetic_energy_and_motion": "C 73%, Si 27%; stretches Si–C"}, {"frequency_cm-1": 787, "symmetry": "A1", "area_percent_of_strongest": 100, "kinetic_energy_and_motion": "C 70%, Si 30%; stretches Si–C"}, {"frequency_cm-1": 787, "symmetry": "E", "area_percent_of_strongest": 31, "kinetic_energy_and_motion": "C 73%, Si 27%; stretches Si–C"}, {"frequency_cm-1": 788, "symmetry": "E", "area_percent_of_strongest": 2, "kinetic_energy_and_motion": "C 73%, Si 27%; stretches Si–C"}, {"frequency_cm-1": 792, "symmetry": "E", "area_percent_of_strongest": 7, "kinetic_energy_and_motion": "C 72%, Si 28%; stretches Si–C"}, {"frequency_cm-1": 793, "symmetry": "E", "area_percent_of_strongest": "<1", "kinetic_energy_and_motion": "C 72%, Si 28%; stretches Si–C"}, {"frequency_cm-1": 796, "symmetry": "E", "area_percent_of_strongest": 1, "kinetic_energy_and_motion": "C 71%, Si 29%; stretches Si–C"}, {"frequency_cm-1": 797, "symmetry": "E", "area_percent_of_strongest": 3, "kinetic_energy_and_motion": "C 71%, Si 29%; stretches Si–C"}, {"frequency_cm-1": 799, "symmetry": "E", "area_percent_of_strongest": 1, "kinetic_energy_and_motion": "C 70%, Si 30%; stretches Si–C"}, {"frequency_cm-1": 800, "symmetry": "E", "area_percent_of_strongest": 7, "kinetic_energy_and_motion": "C 70%, Si 30%; stretches Si–C"}, {"frequency_cm-1": 801, "symmetry": "E", "area_percent_of_strongest": 47, "kinetic_energy_and_motion": "C 70%, Si 30%; stretches Si–C"}, {"frequency_cm-1": 845, "symmetry": "A1", "area_percent_of_strongest": "<1", "kinetic_energy_and_motion": "C 100%; stretches Si–C"}, {"frequency_cm-1": 852, "symmetry": "A1", "area_percent_of_strongest": "<1", "kinetic_energy_and_motion": "C 96%; stretches Si–C"}, {"frequency_cm-1": 852, "symmetry": "A1", "area_percent_of_strongest": "<1", "kinetic_energy_and_motion": "C 96%; stretches Si–C"}, {"frequency_cm-1": 870, "symmetry": "A1", "area_percent_of_strongest": "<1", "kinetic_energy_and_motion": "C 89%; stretches Si–C"}, {"frequency_cm-1": 870, "symmetry": "A1", "area_percent_of_strongest": "<1", "kinetic_energy_and_motion": "C 89%; stretches Si–C"}, {"frequency_cm-1": 892, "symmetry": "A1", "area_percent_of_strongest": "<1", "kinetic_energy_and_motion": "C 82%, Si 18%; stretches Si–C"}, {"frequency_cm-1": 893, "symmetry": "A1", "area_percent_of_strongest": "<1", "kinetic_energy_and_motion": "C 82%, Si 18%; stretches Si–C"}, {"frequency_cm-1": 913, "symmetry": "A1", "area_percent_of_strongest": "<1", "kinetic_energy_and_motion": "C 77%, Si 23%; stretches Si–C"}, {"frequency_cm-1": 916, "symmetry": "A1", "area_percent_of_strongest": "<1", "kinetic_energy_and_motion": "C 78%, Si 22%; stretches Si–C"}, {"frequency_cm-1": 934, "symmetry": "A1", "area_percent_of_strongest": "<1", "kinetic_energy_and_motion": "C 74%, Si 26%; stretches Si–C"}, {"frequency_cm-1": 936, "symmetry": "A1", "area_percent_of_strongest": "<1", "kinetic_energy_and_motion": "C 75%, Si 25%; stretches Si–C"}, {"frequency_cm-1": 950, "symmetry": "A1", "area_percent_of_strongest": "<1", "kinetic_energy_and_motion": "C 72%, Si 28%; stretches Si–C"}, {"frequency_cm-1": 952, "symmetry": "A1", "area_percent_of_strongest": "<1", "kinetic_energy_and_motion": "C 72%, Si 28%; stretches Si–C"}, {"frequency_cm-1": 962, "symmetry": "A1", "area_percent_of_strongest": "<1", "kinetic_energy_and_motion": "C 71%, Si 29%; stretches Si–C"}, {"frequency_cm-1": 963, "symmetry": "A1", "area_percent_of_strongest": "<1", "kinetic_energy_and_motion": "C 71%, Si 29%; stretches Si–C"}, {"frequency_cm-1": 969, "symmetry": "A1", "area_percent_of_strongest": "<1", "kinetic_energy_and_motion": "C 70%, Si 30%; stretches Si–C"}, {"frequency_cm-1": 969, "symmetry": "A1", "area_percent_of_strongest": "<1", "kinetic_energy_and_motion": "C 70%, Si 30%; stretches Si–C"}], "optical_modes_by_where_symmetry_allows_them": {"Raman and infrared": "35A1 + 35E"}, "mean_electronic_permittivity": 6.62}, "measured": ["Measured on SiC (α): electronic permittivity 6.7 (from n squared).", "Measured on SiC (phase not stated): electronic permittivity 6.52 (300 K).", "Measured on SiC (phase not stated): electronic permittivity 6.6."], "structure": {"cell": {"a": 3.078, "c": 45.335}, "sites": [["Si", "1a", 0, 0, 0], ["Si", "1a", 0, 0, 0.1111], ["Si", "1a", 0, 0, 0.2223], ["Si", "1a", 0, 0, 0.3334], ["Si", "1a", 0, 0, 0.4445], ["Si", "1a", 0, 0, 0.5556], ["Si", "1a", 0, 0, 0.6668], ["Si", "1a", 0, 0, 0.7779], ["Si", "1b", "1/3", "2/3", 0.0556], ["Si", "1b", "1/3", "2/3", 0.2778], ["Si", "1b", "1/3", "2/3", 0.5001], ["Si", "1b", "1/3", "2/3", 0.7224], ["Si", "1b", "1/3", "2/3", 0.889], ["Si", "1c", "2/3", "1/3", 0.1667], ["Si", "1c", "2/3", "1/3", 0.389], ["Si", "1c", "2/3", "1/3", 0.6112], ["Si", "1c", "2/3", "1/3", 0.8334], ["Si", "1c", "2/3", "1/3", 0.9445], ["C", "1a", 0, 0, 0.0417], ["C", "1a", 0, 0, 0.1528], ["C", "1a", 0, 0, 0.2639], ["C", "1a", 0, 0, 0.375], ["C", "1a", 0, 0, 0.4862], ["C", "1a", 0, 0, 0.5973], ["C", "1a", 0, 0, 0.7084], ["C", "1a", 0, 0, 0.8196], ["C", "1b", "1/3", "2/3", 0.0974], ["C", "1b", "1/3", "2/3", 0.3196], ["C", "1b", "1/3", "2/3", 0.5419], ["C", "1b", "1/3", "2/3", 0.7641], ["C", "1b", "1/3", "2/3", 0.9308], ["C", "1c", "2/3", "1/3", 0.2085], ["C", "1c", "2/3", "1/3", 0.4308], ["C", "1c", "2/3", "1/3", 0.653], ["C", "1c", "2/3", "1/3", 0.8751], ["C", "1c", "2/3", "1/3", 0.9862]], "relaxed_in": "r²SCAN", "starting_structure": "a calculated one from the Materials Project"}, "ground_state": {"method": "r²SCAN", "program": "dft", "energy_above_hull_meV_per_atom": 0, "magnetic_order": "none"}, "notes_on_the_results": {"notes": ["A spectrum might not resolve the strongest and the lines at 787.3 and 788.4 cm⁻¹. As one line, they would have an efficiency of 70.8 × 10⁻⁹ per cm and steradian, but only vibrations that symmetry makes equal count as one line here.", "In the vibration at 787 cm⁻¹, with the largest move of an atom taken as 0.1 Å, the first-order changes of length include −0.05 to +0.14 Å for Si–C (1.88 to 1.89 Å long).", "Polar modes are given at their transverse frequencies, with only the Raman area that is scattered within about 15 cm⁻¹ of those. Their longitudinal and oblique waves scatter at other frequencies, up to 978 cm⁻¹, and are left out of the lines, the total and the shares."]}, "run_times": {"this_property": ["r²SCAN DFPT Γ-point phonons, permittivity and Born charges with their ground state (36 atoms, 64 k-points, further k-points of its own for the field's response): 85 s on 16 vCPUs (AMD EPYC).", "r²SCAN DFPT Raman tensors and χ⁽²⁾ with their ground state (36 atoms, 25 k-points, 121-point k-mesh for the density and further k-points of its own for the field's response): 3.2 min on 16 vCPUs (AMD EPYC).", "Together these used 74 vCPU-minutes."]}}